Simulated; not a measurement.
{"formula": "LuFe2B2", "space_group": "I4/mmm", "property": "plasma frequency and Fermi velocity", "method": {"name": "r²SCAN", "program": "The DFT code and BoltzTraP2 26.3.1", "known_error": "In our tests on 28 metals, its plasma frequencies missed the measured ones by 13% in the median and were mostly too high, most of all in the magnets Fe and FeSn, at 1.7 and 2.6 times the measured."}, "notes": ["BoltzTraP2 interpolated the bands from 338 irreducible k-points. The sums over the Fermi surface are at 300 K, without spin–orbit coupling. The plasma frequency is Drude's, unscreened. All electrons are taken to have one mean free path λ, which isn't calculated. Correlations that make electrons heavier are left out.", "These are the figures of the magnetic order that is given, and can change much with that order.", "The remaining notes are on the crystal's structure and ground state.", "r²SCAN puts the magnetic metals Cr, Fe and Co too low in energy beside many of their compounds, so one that has been made can seem unstable, most of all where that element is among its competing phases.", "r²SCAN can give a metal moments that are too large, or that the real one lacks, and can choose the wrong order."], "values": {"plasma_frequency_eV": 4.36, "rms_fermi_velocity_1e5_m_per_s": 5.08, "resistivity_times_mean_free_path_1e-16_ohm_m2": 13.9, "lowest_plasma_frequency_eV": 4.22, "highest_plasma_frequency_eV": 4.64, "resistivity_times_mean_free_path_along_best_axis_1e-16_ohm_m2": 13.7, "resistivity_times_mean_free_path_along_worst_axis_1e-16_ohm_m2": 14.2, "spin_polarisation_of_current_percent": 56}, "structure": {"cell": {"a": 3.436, "c": 9.322}, "sites": [["Lu", "2a", 0, 0, 0], ["Fe", "4d", 0, 0.5, 0.25], ["B", "4e", 0, 0, 0.394]], "relaxed_in": "r²SCAN", "starting_structure": "a calculated one from the Materials Project"}, "ground_state": {"method": "r²SCAN", "program": "dft", "energy_above_hull_meV_per_atom": 43, "magnetic_order": "ferromagnetic"}, "notes_on_the_results": {"notes": ["The plasma frequency is 4.22 eV in the ab plane and 4.64 along c, with a root mean square of 4.36.", "The resistivity times λ is 13.7 × 10⁻¹⁶ Ω m² in the ab plane and 14.2 along c, with a harmonic mean of 13.9.", "The mean plasma frequency is 3.85 eV for the majority spin and 2.05 eV for the minority spin, which add in squares. In these sums the two spins have 0.20 and 0.11 states per eV and atom, with root-mean-square velocities of 5.58 and 4.00 × 10⁵ m/s. With one relaxation time, the current's spin polarisation is 56%, in favour of the majority spin."]}, "run_times": {"this_property": ["r²SCAN single point with band energies (5 atoms, 1,600 k-points, bands at 153 k-points, spin-polarised): 12 s on 4 vCPUs (AMD EPYC).", "r²SCAN single point with band energies, 2 runs (5 atoms, 1,600 k-points, spin-polarised): 11 s (bands at 320 k-points) and 16 s (bands at 338 k-points) on 16 vCPUs (AMD EPYC).", "BoltzTraP2, band interpolation and Boltzmann transport, 2 runs (5 atoms, 9 bands): 10 s (153 irreducible k-points) and 11 s (338 irreducible k-points) on 4 vCPUs (Intel Xeon).", "Together these used 9.4 vCPU-minutes."]}}